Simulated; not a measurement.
{"formula": "AgI3O8", "space_group": "Pnc2", "property": "point defect", "of": {"defect": "interstitial Li"}, "method": {"name": "DD-RSH-CAM supercell at one k-point, with the atoms held where r²SCAN left them after a search in PBEsol, and corrected for its size", "program": "VASP 6.6.1, with our DFT code for the band gap and the permittivities, and pydefect 0.10.1 for the correction"}, "notes": ["Charges from +1 to −1 were calculated, in a supercell of 96 atoms whose images lie 11.6 Å apart. There, at one mean-value k-point, away from Γ, VASP relaxed seven defect structures with PBEsol, and then, with r²SCAN, the best at each charge that the defect held. A relaxation stops, often at its first step in the second functional, once it is predicted to gain under 4 meV more in the first or 8 meV in the second, and that gain is counted. One that runs out of steps may have up to 50 meV left. The size correction (after Kumagai and Oba) uses a static permittivity of 8 to 22 by axis.", "Only its likeliest places were calculated, so a lower one may have been missed. Only the nearest neighbours are listed, so longer bonds may be left out.", "In our tests on nine oxides of Zn, Cd or main-group metals, DD-RSH-CAM's gap was always wider than the measured one, by 0.7 eV on average. So this gap may be too wide, and levels may lie nearer one edge or both than is given.", "The remaining notes are on the crystal's structure and ground state.", "r²SCAN puts Cu's and Ag's filled d levels too high, so such a compound's gap is typically 0.8 to 1.5 eV too narrow, and can close.", "With spin–orbit coupling a gap in r²SCAN is usually too narrow, so it needn't be nearer the real one than the gap without."], "caution": "Some of these results are doubtful; see the notes after them.", "values": {"host_band_gap_eV": 5.27, "stable_charges": [1], "further_charges_may_be_stable": true, "transition_levels": []}, "structure": {"cell": {"a": 8.19, "b": 8.168, "c": 11.74}, "sites": [["Ag", "2a", 0, 0, 0], ["Ag", "2b", 0.5, 0, 0.028], ["I", "2a", 0, 0, 0.5731], ["I", "2b", 0.5, 0, 0.4507], ["I", "4c", 0.2542, 0.2192, 0.8221], ["I", "4c", 0.2717, 0.7445, 0.705], ["O", "4c", 0.0526, 0.1655, 0.67], ["O", "4c", 0.079, 0.2454, 0.4124], ["O", "4c", 0.2348, 0.5689, 0.6152], ["O", "4c", 0.2336, 0.5903, 0.0877], ["O", "4c", 0.2755, 0.0031, 0.8461], ["O", "4c", 0.3331, 0.5445, 0.8531], ["O", "4c", 0.4188, 0.2387, 0.4379], ["O", "4c", 0.4876, 0.7382, 0.1822]], "relaxed_in": "r²SCAN", "starting_structure": "a measured one from the Crystallography Open Database"}, "ground_state": {"method": "r²SCAN", "program": "our DFT code", "energy_above_hull_meV_per_atom": 0, "magnetic_order": "none"}, "notes_on_the_results": {"notes": ["VASP then ran DD-RSH-CAM on three of the defect's structures and on the perfect cell, with the atoms held. Those are the states that were stable in r²SCAN or might become so, and the hybrid hasn't tested any other charge. The valence-band top is the perfect cell's highest level, moved by r²SCAN's step from its k-point to the true top, and the gap of 5.3 eV is DD-RSH-CAM's by our DFT code. These values leave out spin–orbit coupling, which narrows the ground state's gap by 0.22 eV. DD-RSH-CAM's share of exact exchange falls from 100% at short range to 24% at long range, which is the inverse of the crystal's electronic permittivity, and is half way between at 0.4 Å.", "The study in r²SCAN has these doubts. A charge more negative than 0 would be unusual for this defect, and isn't counted. Whether a charge more negative than +1 is stable isn't known, since that turns on an energy that this method can't give. The hybrid ran only on its structures, so a level beside a charge of −1 isn't settled here either.", "As the Fermi level rises through the gap, the defect's charge seems to go from +1 to −1. (+1/−1) isn't settled, and came out 3.37 eV above the valence-band top and 1.89 eV below the conduction-band bottom. It takes more than one electron at once (negative U), and there the charge 0 lies 0.55 eV higher.", "Counting from the valence-band top, the study from r²SCAN's energies, in HSE06's gap of 3.7 eV, has (+1/−1) at 2.17 eV. That puts (+1/−1) 1.56 eV below HSE06's conduction-band bottom. Not all of that study's levels are settled.", "At a charge of +1, it has 5 O at 2.00 to 2.33 Å. At a charge of −1, it has 3 O at 1.90 to 2.04 Å, and one O atom has moved 1.4 Å towards it.", "At a charge of −1, DD-RSH-CAM leaves a force of 1.9 eV/Å, net of any in the perfect cell, on an atom, so that state might gain up to some tenths of an eV by relaxing.", "At a charge of −1 at least one starting structure didn't settle, or rearranged the whole cell, and is left out. At a charge of −1 the defect has more electrons than its kind usually holds. The extra electrons may be trapped on the host's atoms beside it, and no run shows whether they would be lower if trapped far away.", "The remaining notes are on the crystal's structure and ground state.", "The ground state's band edges weren't searched for again with spin–orbit coupling, so its gap with that may be too wide."], "on_the_method": {"known_error": "This sort of defect wasn't checked systematically, but donors' levels deeper than 0.1 eV were 0.4 eV from measured ones on average, and anion vacancies' 0.2 eV."}}, "run_times": {"this_property": ["Our DFT code, r²SCAN DFPT permittivity and Born charges with their ground state (48 atoms, 24 k-points, further k-points of its own for the field's response): 69 s on 16 vCPUs (AMD EPYC).", "Our DFT code, RPA@r²SCAN dielectric matrix at one q-point with its ground state (48 atoms, 1 k-point, 3,276 empty bands, 100 eV screening cutoff): 2.0 min on 16 vCPUs (AMD EPYC).", "Our DFT code, DD-RSH-CAM single point (48 atoms, 18 k-points): 8.6 min on 32 vCPUs (AMD EPYC).", "Our DFT code, DD-RSH-CAM's screened stand-in single point with band energies (48 atoms, 18 k-points, bands at 2 k-points): 22 min on 32 vCPUs (Intel Xeon).", "Our DFT code, r²SCAN single point (48 atoms, 18 k-points): 40 s on 4 vCPUs (AMD EPYC).", "Our DFT code, HSE06 single point with band energies (48 atoms, 18 k-points, bands at 2 k-points): 9.1 min on 32 vCPUs (AMD EPYC).", "Our DFT code, r²SCAN single point with band energies (48 atoms, 24 k-points, bands at 4 k-points): 23 s on 16 vCPUs (AMD EPYC).", "Our DFT code, r²SCAN DFPT Γ-point phonons, permittivity and Born charges with their ground state (48 atoms, 24 k-points, further k-points of its own for the field's response): 8.5 min on 16 vCPUs (AMD EPYC).", "pydefect, finite-size charge corrections, 9 runs: 2 to 3 s each on 4 vCPUs, summing to 24 s.", "Its runs, timed or not, include those on the perfect crystal, and the semilocal search for the defect's structures."]}}